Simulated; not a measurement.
{"formula": "Na2BSO4F3", "space_group": "P-1", "property": "band gap under pressure", "method": {"name": "r²SCAN, from cells of slightly less and more volume with the shape and atoms relaxed, at 0 K", "program": "dft", "known_error": "In our tests of r²SCAN on nine mostly stiff crystals without moments, the gap's dE/d ln V was on average 1.0 eV from the measured one and its dE/dP 7 meV per GPa, though a soft crystal's error per GPa can be many times that."}, "notes": ["The remaining notes are on the crystal's structure and ground state.", "The gap in r²SCAN is typically 20 to 30% too narrow, by our tests."], "values": {"gap_slope_with_pressure_meV_per_GPa": 145, "gap_slope_with_log_volume_eV": -3.92, "least_direct_gap_slope_with_log_volume_eV": -4.5, "hydrostatic_bulk_modulus_GPa": 27.1}, "structure": {"cell": {"a": 6.567, "b": 6.574, "c": 6.594, "alpha": 83.92, "beta": 66.82, "gamma": 83.27}, "sites": [["Na", "2i", 0.2386, 0.4155, 0.2644], ["Na", "2i", 0.2263, 0.8488, 0.8895], ["B", "2i", 0.3395, 0.8848, 0.3562], ["S", "2i", 0.269, 0.354, 0.775], ["O", "2i", 0.1487, 0.2022, 0.9467], ["O", "2i", 0.1437, 0.4504, 0.6462], ["O", "2i", 0.3501, 0.5031, 0.8702], ["O", "2i", 0.4745, 0.2391, 0.6042], ["F", "2i", 0.1778, 0.9196, 0.5633], ["F", "2i", 0.2593, 0.7812, 0.2316], ["F", "2i", 0.4103, 0.0737, 0.2405]], "relaxed_in": "r²SCAN", "starting_structure": "a calculated one from the Materials Project"}, "ground_state": {"method": "r²SCAN", "program": "dft", "energy_above_hull_meV_per_atom": 0, "band_gap_eV": 6.84, "magnetic_order": "none"}, "notes_on_the_results": {"notes": ["With 2% less and more volume (steps of 0.02 in ln V), and the shape and atoms relaxed, the pressure changes by +0.57 and −0.52 GPa, which is a bulk modulus of 27.1 GPa. Each 1% of volume changes a by 0.27%, b by 0.25% and c by 0.29%, and the angles too.", "The r²SCAN gap changes by +78 meV when squeezed and by −79 meV when stretched, so dE/d ln V is −3.92 eV and dE/dP is 144.9 meV per GPa.", "The least direct gap changes by +90 meV when squeezed and by −90 meV when stretched, so its dE/d ln V is −4.50 eV and its dE/dP is 166.3 meV per GPa."]}, "run_times": {"this_property": ["r²SCAN relaxation in a fixed cell, 11 runs (22 atoms, 150 k-points): from 17 s (2 steps) to 46 s (7 steps) on 16 vCPUs (AMD EPYC), summing to 5.8 min.", "r²SCAN single point with band energies, 3 runs (22 atoms): from 10 s (48 k-points, bands at 68 k-points) to 11 s (36 k-points, bands at 69 k-points) on 16 vCPUs (AMD EPYC), summing to 32 s.", "Together these used 1.7 vCPU-hours."]}}